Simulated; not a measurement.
{"formula": "MgMnCl4", "space_group": "R-3m", "property": "effective masses", "method": {"name": "r²SCAN+U+rVV10 without spin–orbit coupling or phonons, as the bare bands' conductivity masses, averaged over each edge's carriers at 300 K", "program": "The DFT code and BoltzTraP2 26.3.1", "known_error": "We have no test on magnets, whose masses depend strongly on the functional and the U."}, "notes": ["A carrier's mass is the harmonic mean over directions.", "The distance to the next band is the least at one k-point, among the states within 0.1 eV of the edge.", "A density-of-states mass is that of one band with both spins which would hold as many carriers.", "The moments are held in their order, which a real crystal may have lost at 300 K. Another order, even of nearly the same energy, can halve or double a heavy mass.", "Values are capped at 50 mₑ. A heavier mass is only rough, and the interpolation's noise can make it far too light.", "These masses can depend strongly on the U, and with the same U two codes differed by a quarter in one of our tests. Real carriers in such a crystal may hop as small polarons, which are left out.", "Coordinates of k are in the reciprocal axes of the conventional cell.", "The remaining notes are on the crystal's structure and ground state.", "In our tests on five chlorides and bromides, the gap in r²SCAN with a U was up to 1.5 eV too narrow.", "r²SCAN+U+rVV10 can choose the wrong magnetic order, or give one to a crystal that really has none."], "caution": "The crystal's structure or ground state is in some doubt; see the notes after the results.", "structure": {"cell": {"a": 3.657, "c": 34.964}, "sites": [["Mg", "3a", 0, 0, 0], ["Mn", "3b", 0, 0, 0.5], ["Cl", "6c", 0, 0, 0.1264], ["Cl", "6c", 0, 0, 0.2946]], "relaxed_in": "r²SCAN+U+rVV10 (U = 1.7 eV on Mn)", "starting_structure": "a calculated one, made by putting other elements into a structure from the Materials Project or the Crystallography Open Database and relaxing it with the learned potential PET-OMat"}, "values": {"electron_mass_mₑ": 1.8, "electron_masses_by_direction_mₑ": {"in the ab plane": 1.2, "along c": "over 50"}, "electron_density_of_states_mass_mₑ": 4.0, "effective_density_of_conduction_states_at_300_K_per_cm3": 2e+20, "conduction_bottom_at": "zone-boundary point k = (0.5, 0, 0.5)", "distance_to_the_next_conduction_band_of_its_spin_eV": 0.97, "distance_to_the_conduction_bottom_of_the_other_spin_eV": 0.92, "hole_mass_mₑ": 2.8, "hole_masses_by_direction_mₑ": {"in the ab plane": 1.9, "along c": "over 50"}, "hole_density_of_states_mass_mₑ": 3.6, "effective_density_of_valence_states_at_300_K_per_cm3": 1.7e+20, "valence_top_at": "zone-boundary point k = (0, 0, 1.5)", "distance_to_the_next_valence_band_of_its_spin_eV": 0.0, "distance_to_the_valence_top_of_the_other_spin_eV": 1.03}, "ground_state": {"method": "r²SCAN+U+rVV10", "program": "dft", "energy_above_hull_meV_per_atom": 1, "magnetic_order": "ferromagnetic", "kind_of_order_is_decided_in_this_method": false}, "notes_on_the_results": {"notes": ["Electrons, whose edge lies at the zone-boundary point k = (0.5, 0, 0.5): 1.17 mₑ in the ab plane and 3700 along c, with a harmonic mean of 1.76. Their density-of-states mass, that of one band with both spins which would hold as many carriers as all their valleys do, is 3.95 mₑ. At the edge's own wavevector, the next band of its spin lies 1.15 eV higher. Among the states within 0.1 eV of the edge, that vertical distance falls to about 0.97 eV. The other spin's edge lies about 0.92 eV higher.", "Holes, whose edge lies at the zone-boundary point k = (0, 0, 1.5): 1.89 mₑ in the ab plane and 2800 along c, with a harmonic mean of 2.84. Their density-of-states mass, that of one band with both spins which would hold as many carriers as all their valleys do, is 3.65 mₑ. Two bands of one spin meet at the edge, to within 5 meV. The other spin's edge lies about 1.03 eV lower.", "The remaining notes are on the crystal's structure and ground state.", "The magnetic order is undecided, since the lowest states are too close to rank with confidence."]}, "run_times": {"this_property": ["r²SCAN+U+rVV10 single point with band energies, 5 runs (6 atoms, 338 k-points, spin-polarised): from 5 s (bands at 49 k-points) to 40 s (bands at 320 k-points) on 16 vCPUs, summing to 92 s.", "r²SCAN+U+rVV10 single point with band energies (6 atoms, 338 k-points, bands at 1 k-point, spin-polarised): 6 s on 4 vCPUs (AMD EPYC).", "BoltzTraP2, band interpolation and Boltzmann transport (6 atoms, 3 bands, 545 irreducible k-points): 9 s on 4 vCPUs (AMD EPYC).", "Together these used 26 vCPU-minutes."]}}